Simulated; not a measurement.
{"formula": "RbMgAuSe2", "space_group": "Cmme", "property": "Mössbauer parameters", "of": {"nucleus": "197Au"}, "method": {"name": "r²SCAN+rVV10", "program": "dft", "known_error": "Those of linear gold(I) were 11 to 38% too small, and those of square-planar gold(III) up to 1.9 mm/s off, most of all where the measured one is near zero."}, "notes": ["Spin–orbit coupling is left out, which can move the gradients at and beside Au. In our tests it moved some heavy elements' by next to nothing, and Bi's in Bi₂Se₃ by over half.", "The remaining notes are on the crystal's structure and ground state.", "The gap in r²SCAN+rVV10 is typically 20 to 30% too narrow, by our tests.", "With spin–orbit coupling a gap in r²SCAN+rVV10 is usually too narrow, so it needn't be nearer the real one than the gap without."], "structure": {"cell": {"a": 6.44, "b": 14.193, "c": 6.039}, "sites": [["Rb", "4g", 0, 0.25, 0.2835], ["Mg", "4a", 0.25, 0, 0], ["Au", "4d", 0, 0, 0.5], ["Se", "8m", 0, 0.1158, 0.7975]], "relaxed_in": "r²SCAN+rVV10", "starting_structure": "a calculated one from the Alexandria database"}, "values": {"sites": {"Au": {"isomer_shift_mm_per_s": null, "quadrupole_splitting_mm_per_s": -5.26, "Vzz_1e21_V_per_m2": -47.4, "asymmetry": 0.53, "Vzz_axis": "towards a neighbouring Se"}}}, "ground_state": {"method": "r²SCAN+rVV10", "program": "dft", "energy_above_hull_meV_per_atom": 0, "magnetic_order": "none"}, "notes_on_the_results": {"notes": ["The parameters are for atoms at rest. Velocities are for the γ ray of 77.3 keV. The splitting has the sign of eQVzz, for the ground level's tabulated quadrupole moment Q of +547 mb (Stone, IAEA, INDC(NDS)-0833, 2021).", "At Au the isomer shift comes out as +2.14 mm/s.", "By Löwdin's projections in the DFT code, Au's d orbitals hold 9.75 electrons, and dxy + dx²−y² − (dxz + dyz)/2 − dz² is +0.20, with z along the axis of Vzz. These counts move charge from anions to cations, so they compare only between sites with like neighbours, and to about 0.03 electron. A positive imbalance makes Vzz more positive, but uneven p orbitals, which aren't counted, often outweigh it.", "The isomer shift is against a source in Pt, from the density at the nucleus by a straight line that is fitted to the measured shifts of 12 sites. It misses those by nearly a fifth of their range, so the shift isn't given as a value."]}, "run_times": {"this_property": ["r²SCAN+rVV10 single point with electric field gradients (10 atoms, 144 k-points): 49 s on 4 vCPUs (Intel Xeon).", "r²SCAN+rVV10 single point (10 atoms, 144 k-points): 20 s on 4 vCPUs (AMD EPYC).", "Together these used 4.6 vCPU-minutes."]}}